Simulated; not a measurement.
{"formula": "Ca2Bi", "space_group": "I4/mmm", "property": "lattice thermal conductivity", "of": {"temperature_K": 300}, "method": {"name": "the phonons' Boltzmann equation with three-phonon, four-phonon and isotope scattering, and wave-like tunnelling between branches, on forces from r²SCAN+rVV10", "program": "The DFT code, phono3py 4.13 and FourPhonon 1.3, with our own scripts for the force constants", "known_error": "In our test of r²SCAN near 300 K on 44 crystals that are bonded in three dimensions, it lay typically 13% above single crystals' measured values and 50% above polycrystals', and one in ten was off by a factor of 2."}, "notes": ["The conductivity is a mean over directions, for the perfect lattice as it is at 0 K, whether or not that survives to this temperature.", "The force constants were fitted to the forces in 108 randomly displaced supercells, without the long-range forces of Born charges, for which the crystal's gap in r²SCAN+rVV10 is too narrow.", "The strongest bonds set the cubic forces' share, which says little of a loosely held atom.", "The carriers' medians are weighted by the heat that each mode carries, and that of the free path needn't be the product of the other two. These medians follow whichever modes still carry the heat, so more scattering can raise them.", "Branches are counted from the lowest at each wavevector.", "The phonons' mesh has 2,250 wavevectors, and a listed mode's share of the heat is that of all its equivalent wavevectors together. The modes nearest Γ also stand for the longer waves that the mesh misses, so their shares, and those of the lowest frequencies, depend on the mesh.", "Tunnelling between branches is in the conductivity, and is left out of the shares of the heat and of the medians.", "The grains' walls are taken to scatter every phonon. The values by axis within one grain have the bulk crystal's tunnelling.", "An element's sites are numbered in the order in which the structure lists them.", "Wavevectors q are in the reciprocal axes of the conventional cell.", "The vibrations are calculated without spin–orbit coupling, which can shift them with such heavy atoms.", "The remaining notes are on the crystal's structure and ground state.", "Without spin–orbit coupling, the gap in r²SCAN+rVV10 of a compound of Pb, Bi or Po can be far wider than the real one, as it is in PbTe and Bi₂Te₃."], "values": {"conductivity_W_per_m_K": 2.9, "conductivity_by_axis_W_per_m_K": {"a": 3.1, "b": 3.1, "c": 2.6}, "isotopically_pure_conductivity_W_per_m_K": 3.0, "conductivity_in_100_nm_grains_W_per_m_K": 1.9, "conductivity_by_axis_within_one_100_nm_grain_W_per_m_K": {"a": 2.2, "b": 2.2, "c": 1.3}, "frequency_below_which_heat_is_carried_in_100_nm_grains_cm-1": {"50%": 56, "90%": 190}, "percent_of_heat_by_the_lowest_three_branches_in_100_nm_grains": 53, "lattice_thermal_diffusivity_mm2_per_s": 2.4, "isochoric_heat_capacity_MJ_per_m3_K": 1.23, "heat_carriers": {"median_free_path_nm": 36, "median_speed_km_per_s": 2.2, "median_lifetime_ps": 17, "percent_of_heat_capacity_that_carries_half_the_heat": 1.1}, "frequency_below_which_heat_is_carried_cm-1": {"50%": 36, "90%": 171}, "percent_of_heat_by_frequency_cm-1": {"0 to 25": 36, "25 to 50": 28, "50 to 75": 10, "75 to 100": 3, "100 to 125": 3, "125 to 150": 7, "150 to 175": 4, "175 to 200": 4, "200 to 225": 4, "over 225": 1}, "percent_of_heat_by_branch": {"1": 26, "2": 19, "3": 24, "4": 2, "5": 3, "6": 1, "7 to 18": 25}, "modes_that_carry_the_most_heat": [{"branch": 3, "at": "q = (1/15, 0, 1/5)", "equivalent_wavevectors": 8, "frequency_cm-1": 23, "speed_km_per_s": 3.6, "lifetime_ps": 100, "percent_of_heat": 5.6}, {"branch": 3, "at": "q = (1/15, 0, 0)", "equivalent_wavevectors": 4, "frequency_cm-1": 16, "speed_km_per_s": 3.5, "lifetime_ps": 110, "percent_of_heat": 3.4}, {"branch": 1, "at": "q = (1/15, 0, 0)", "equivalent_wavevectors": 4, "frequency_cm-1": 10, "speed_km_per_s": 2.2, "lifetime_ps": 230, "percent_of_heat": 3.1}, {"branch": 3, "at": "q = (0, 0, 1/5)", "equivalent_wavevectors": 2, "frequency_cm-1": 17, "speed_km_per_s": 4.2, "lifetime_ps": 130, "percent_of_heat": 2.5}, {"branch": 1, "at": "q = (0, 0, 1/5)", "equivalent_wavevectors": 2, "frequency_cm-1": 9, "speed_km_per_s": 2.2, "lifetime_ps": 390, "percent_of_heat": 2.1}, {"branch": 2, "at": "q = (0, 0, 1/5)", "equivalent_wavevectors": 2, "frequency_cm-1": 9, "speed_km_per_s": 2.2, "lifetime_ps": 390, "percent_of_heat": 2.1}, {"branch": 1, "at": "q = (1/15, 1/15, 1/5)", "equivalent_wavevectors": 8, "frequency_cm-1": 17, "speed_km_per_s": 2.1, "lifetime_ps": 120, "percent_of_heat": 1.9}, {"branch": 1, "at": "q = (1/15, 0, 1/5)", "equivalent_wavevectors": 8, "frequency_cm-1": 14, "speed_km_per_s": 2.3, "lifetime_ps": 74, "percent_of_heat": 1.7}], "heat_capacity_weighted_anharmonic_linewidth_percent_of_frequency": 2.2, "cubic_forces_at_classical_thermal_displacements_percent_of_harmonic": 18, "four_phonon_percent_of_heat_carrying_phonons_scattering": 7, "tunnelling_percent_of_conductivity": 4}, "structure": {"cell": {"a": 4.811, "c": 16.891}, "sites": [["Ca", "4c", 0, 0.5, 0], ["Ca", "4e", 0, 0, 0.1741], ["Bi", "4e", 0, 0, 0.3635]], "relaxed_in": "r²SCAN+rVV10", "starting_structure": "a calculated one from the Materials Project"}, "ground_state": {"method": "r²SCAN+rVV10", "program": "dft", "energy_above_hull_meV_per_atom": 0, "magnetic_order": "none"}, "notes_on_the_results": {"notes": ["The conductivity would be 9% higher without four-phonon scattering, and 1% lower in the relaxation-time approximation.", "Our own correction for the longest sound waves, which phono3py's mesh samples poorly, gives 10% of the conductivity.", "Tunnelling isn't calculated again for the mean values without four-phonon scattering, with one isotope of each element and in grains, but is held at 0.13 W/(m K).", "By the fitted force constants, the lowest optical mode at Γ is 56 cm⁻¹, moving the atoms mostly perpendicular to c, with 95% of its kinetic energy on Bi; and the lowest mode of the waves that double the cell, at the zone-boundary point q = (0, 0, 1), is 32 cm⁻¹, moving the atoms mostly perpendicular to c, with 80% of its kinetic energy on Bi and 20% on Ca (13% on Ca1). Under 40 cm⁻¹ the fit can be off by tens of cm⁻¹, and can hide a weak instability.", "A separate calculation of its harmonic spectrum, by frozen waves, found no imaginary mode at its own wavevectors."]}, "run_times": {"this_property": ["Drawing of randomly displaced supercells: 1 s on 4 vCPUs (AMD EPYC).", "r²SCAN+rVV10 single point, 112 runs: from 11 s (18 atoms, 30 k-points) to 94 s (30 atoms, 4×4×4 k-mesh) on 16 vCPUs, summing to 49 min.", "phono3py and FourPhonon, phonon Boltzmann transport with three-phonon scattering and randomly sampled four-phonon processes, after a fit of force constants to given forces (6 atoms, 2,250 three-phonon q-points): 3.0 min on 16 vCPUs (AMD EPYC).", "Together these used 14 vCPU-hours."]}}